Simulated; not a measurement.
{"formula": "NaCd2GaS4", "space_group": "I-42m", "property": "relaxed structure and formation energy", "method": {"name": "r²SCAN", "program": "dft", "known_error": "On compounds other than oxides and halides in our tests, it missed measured formation enthalpies by 0.06 eV per atom and volumes by 1.6% on average. Its competing phases and elements may have used any of our builds. Put on one zero, their energies agreed within 0.13 meV per atom in nine of ten, but about one magnetic run in fifty ended in another state."}, "notes": ["A learned potential took the relaxation's first steps, and DFT finished it. No distortion of lower symmetry was looked for, except any that an order of spins or orbitals brings, so the crystal may be unstable against one.", "The hull is built from a list of measured and predicted phases of these elements, in the same method. Most of those were relaxed by a learned potential and then loosely by DFT, which in a few left the potential's cell as it was.", "The formation energy is relative to bcc Na, hcp Cd, α-Ga and orthorhombic S₈.", "Our list of phases has no other structure of this formula, so none was compared.", "The gap in r²SCAN is typically 20 to 30% too narrow, by our tests."], "values": {"formation_energy_eV_per_atom": -0.962, "energy_above_hull_meV_per_atom": 10, "cohesive_energy_eV_per_atom": 3.2, "band_gap_eV": 2.21, "gap_is_direct": true, "least_direct_gap_eV": 2.21, "density_g_per_cm3": 3.82, "volume_Å3_per_atom": 24.2, "magnetic_order": "none", "dimensions_of_bonding": 3, "is_polar": false, "nearest_neighbours_Å": {"Ga–S": 2.28, "Cd–S": 2.55, "Na–S": 2.72}, "neighbours": {"Na": "4 S at 2.72 Å [NaS₄ tetrahedron, angles 102 to 125°]", "Cd": "4 S at 2.55 Å [CdS₄ tetrahedron, angles 106 to 116°]", "Ga": "4 S at 2.28 Å [GaS₄ tetrahedron]", "S": "1 Ga at 2.28 Å, 2 Cd at 2.55 Å and 1 Na at 2.72 Å"}, "lowest_mixture_of_other_formulas": [{"formula": "CdS", "space_group": "P6_3mc", "share_of_atoms": 0.5, "formation_energy_eV_per_atom": -0.81, "structure_is_from": "the Materials Project"}, {"formula": "NaGaS2", "space_group": "I-42d", "share_of_atoms": 0.5, "formation_energy_eV_per_atom": -1.134, "structure_is_by_analogy": true}], "energy_above_that_mixture_meV_per_atom": 10}, "structure": {"cell": {"a": 6.087, "c": 10.449}, "sites": [["Na", "2a", 0, 0, 0], ["Cd", "4d", 0, 0.5, 0.25], ["Ga", "2b", 0, 0, 0.5], ["S", "8i", 0.2201, 0.2201, 0.3792]], "relaxed_in": "r²SCAN", "before_relaxation": {"source": "a calculated one from the Alexandria database", "space_group": "I-42m", "cell": {"a": 6.105, "c": 10.67}, "sites": [["Na", "2a", 0, 0, 0], ["Cd", "4d", 0, 0.5, 0.25], ["Ga", "2b", 0, 0, 0.5], ["S", "8i", 0.2208, 0.2208, 0.3795]]}}, "notes_on_the_results": {"notes": ["Through its 4 S, Na shares corners with 8 Cd and 4 Ga. Through its 4 S, Cd shares corners with 4 Na, 4 Cd (Cd–S–Cd 115°) and 4 Ga. Through its 4 S, Ga shares corners with 4 Na and 8 Cd.", "No moments survive from a start with parallel spins.", "The band gap is direct, at Γ."]}, "run_times": {"relaxation_and_ground_state": ["The learned potential PET-MAD, first guess at the structure, which DFT may not use (8 atoms): 14 s on 4 vCPUs (AMD EPYC).", "r²SCAN single point, 2 runs (8 atoms): 11 s (75 k-points, spin-polarised) and 12 s (200 k-points) on 4 vCPUs (Intel Xeon).", "r²SCAN relaxation (8 atoms, 75 k-points, 4 steps): 14 s on 4 vCPUs (Intel Xeon).", "r²SCAN single point with band energies, 2 runs (8 atoms, 75 k-points): 10 s (bands at 3 k-points) and 17 s (bands at 34 k-points) on 4 vCPUs (Intel Xeon).", "Together these used 5.2 vCPU-minutes."]}}